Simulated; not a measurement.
{"formula": "TlIrIO6", "space_group": "P312", "property": "altermagnetism and spin splitting", "method": {"name": "r²SCAN", "program": "dft", "known_error": "Its classing of a given order agreed with a second analysis for all 137 antiferromagnets in our tests, so it is as sure as the calculated order and structure."}, "notes": ["The values leave out spin–orbit coupling.", "The remaining notes are on the crystal's structure and ground state.", "The magnetic orders were compared without spin–orbit coupling, which is strong on Ir, and can change which is lowest.", "r²SCAN can choose the wrong magnetic order, or give one to a crystal that really has none."], "caution": "The crystal's structure or ground state is in some doubt; see the notes after the results.", "structure": {"cell": {"a": 5.228, "c": 6.205}, "sites": [["Tl", "1a", 0, 0, 0], ["Ir", "1d", "1/3", "2/3", 0.5], ["I", "1f", "2/3", "1/3", 0.5], ["O", "6l", 0.3781, 0.0072, 0.6732]], "relaxed_in": "r²SCAN", "starting_structure": "a calculated one, made by putting other elements into a structure from the Materials Project or the Crystallography Open Database and relaxing it with the learned potential PET-OMat"}, "values": {"is_altermagnet": false, "largest_spin_moment_within_a_sphere_μB": 0.43}, "ground_state": {"method": "r²SCAN", "program": "dft", "energy_above_hull_meV_per_atom": 102, "magnetic_order": "antiferromagnetic"}, "notes_on_the_results": {"notes": ["In the calculated order, spins are parallel out to 5.23 Å, and opposed in all of the Ir–Ir pairs at 6.21 Å and in all at 8.11 Å. The real crystal's pattern can be another.", "It isn't an altermagnet, since a translation takes one spin's atoms to the other's, which makes the two spins' bands the same at every k-point. None of the orders that were searched is one.", "The remaining notes are on the crystal's structure and ground state.", "A distortion to a lower symmetry strains the crystal by up to 1.8% and shifts atoms by up to 0.06 Å, which is averaged out in the structure that is given.", "Without a U, the gap in r²SCAN of a compound with moments on an open d shell can be several times too narrow."]}}